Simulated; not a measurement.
{"formula": "La2Rh2Ag", "space_group": "Immm", "property": "optical response and colour of a metal", "method": {"name": "r²SCAN", "program": "dft", "known_error": "In our tests on 21 metals, its reflectance near 633 nm missed the measured one by 4 percentage points in the median, but by 19 to 28 in copper, TiN and AuAl₂, and in an earlier test by 38 in VN."}, "notes": ["The spectrum is that of independent particles, without local fields or spin–orbit coupling. The free electrons' damping isn't calculated, but taken as 0.1 eV. The transitions between bands are smeared by 0.1 eV, and their lifetimes, which would smooth peaks and dips, are left out.", "A reflectance is a flat surface's at normal incidence, and the colour is that of its mirror reflection in daylight. They and ε are means over polarisations. The film is free-standing and has that mean ε, and the sunlight is AM1.5G. The sphere is far smaller than the wavelength, and a value for a range is a mean over photon energy. The dip is the lowest clear local minimum from 390 to 750 nm, and its place is only rough.", "r²SCAN puts the filled d bands of Ag too high, so any transitions from them begin too low, in a true metal by some tenths of an eV. r²SCAN misplaces the f levels of La, so the transitions from or to them are unreliable.", "The lowest plasmon is taken as the first energy at which ε₁ rises through zero with an ε₂ under 2, or under 5 if that zero is sharp. The strongest peak of energy loss can lie far higher. Over 8 eV ε₁ often grazes zero, so the plasmon can be many eV wide, and another zero could have counted. Its energy hasn't been tested against measurement."], "structure": {"cell": {"a": 4.601, "b": 5.934, "c": 8.223}, "sites": [["La", "4i", 0, 0, 0.2938], ["Rh", "4g", 0, 0.2647, 0], ["Ag", "2b", 0, 0.5, 0.5]], "relaxed_in": "r²SCAN", "starting_structure": "a calculated one from the Alexandria database"}, "values": {"unscreened_plasma_energy_of_free_electrons_eV": 3.69, "least_unscreened_plasma_energy_over_polarisations_eV": 3.32, "polarisation_of_plasmon_and_onset": "along a", "lowest_plasmon_eV": 10.57, "interband_onset_eV": null, "reflectance_percent": {"450 nm": 48, "550 nm": 48, "633 nm": 51, "650 nm": 51}, "permittivity_at_633_nm": {"ε1": 3.3, "ε2": 19}, "dip_in_reflectance": {"wavelength_nm": 520, "reflectance_percent": 47}, "interband_ε2": {"0.5 eV": 19, "0.75 eV": 27, "1 eV": 36, "1.25 eV": 20, "1.5 eV": 22, "2 eV": 19, "3 eV": 19, "5 eV": 7.3}, "colour_CIELAB": {"L*": 75, "a*": 2, "b*": 1, "C*": 2}, "sunlight_absorbed_by_an_opaque_piece_percent": 47, "daylight_through_a_10_nm_film_percent": 26, "width_of_hyperbolic_range_eV": 0.0, "absorption_of_a_small_sphere_in_water_um2_per_um3": {"400 to 700 nm": 13, "700 to 1350 nm": 5.3}, "mean_interband_ε2_from_800_to_2500_nm": 26}, "ground_state": {"method": "r²SCAN", "program": "dft", "energy_above_hull_meV_per_atom": 40, "magnetic_order": "none"}, "notes_on_the_results": {"notes": ["The free electrons' plasma energy is 3.69 eV (3.9 along a, 3.3 along b and 3.8 along c). The plasmon is given for light polarised along a, where the crystal conducts best. That polarisation's ε₁ first rises through zero at 0.67 eV, but with an ε₂ of 29 that is too damped to count as a plasmon. The lowest zero that is sharp, or has little loss, is the plasmon at 10.57 eV.", "Up to 8 eV, the mean ε₂ of the transitions between bands has a local peak of 41 at 0.9 eV. For light polarised along a, the ε₂ of the transitions between bands is already over 1 at 0.3 eV, the lowest energy that is looked at, so no onset is given. A clear window, in which it stays under 1 just above the plasmon, is looked for only where the plasmon lies under 5 eV.", "At 633 nm, by axis, ε is 1.9 + 17i along a, −1.2 + 22i along b and 9.2 + 18i along c. Depending on the polarisation, it reflects 49% along a, 56% along b and 47% along c, a contrast of 10 points by the unrounded values.", "The absorption of a small sphere of it in water has no strong, clear peak between 0.5 and 5 eV, but rises to 74 μm² per μm³ by 5 eV. The sphere's plasmon needs ε₁ near −3.5 and a small ε₂.", "From 0.92 eV to 1.80 eV, ε₁ is negative for one polarisation and positive for another, and that is the widest of several such stretches. But to count as hyperbolic it has to be larger in size than ε₂ in both, and no such range is 0.05 eV wide. Within that stretch it comes nearest at 1.12 eV, where ε is −3.0 + 38i along a, −8.6 + 31i along b and 4.3 + 16i along c."]}, "run_times": {"this_property": ["r²SCAN single point with independent-particle optics (5 atoms, 576 k-points, 288-point k-mesh for the optics, 106 bands, k·p interpolation between the k-points): 98 s on 4 vCPUs (Intel Xeon)."]}}